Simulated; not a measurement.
{"step": "AlH(dmap)* → AlH* + dmap*", "abbreviations": {"dmap": "1-dimethylamino-2-propoxide, C5H12NO"}, "face": "NiAl(100)", "about": "Part of a network of reactions for the thermal atomic layer deposition of NiAl on itself. The slab was cut from the crystal at rev-vdW-DF2's lattice (a = 2.881 Å), and is 8.6 Å thick, with its lowest 57% of atoms held and Al outermost. In rev-vdW-DF2 its surface energy is 26% above that of the lowest face that was tried, (110), at chemical potentials midway between those of the film's equilibria with its two neighbouring solids. In rev-vdW-DF2's tests of this slab with Cl, CO and an adatom, a finer k-mesh than the energies' moved an energy of adsorption by up to 0.02 eV (1.4%), a wider cell (where the site was the same) by 0.007 eV (0.4%), and more held layers by 0.03 eV (1.9%), where the percentages are of those energies' mean size.", "method": "Plane-wave PAW DFT in our DFT code. rev-vdW-DF2 made the structures and vibrations, from starts that learned potentials proposed, and r²SCAN+rVV10, optB88-vdW and RPBE are single points on those structures. optB88-vdW is close kin to rev-vdW-DF2, so their agreement shows little, and RPBE has no dispersion, so it binds large fragments too weakly. A star marks what is adsorbed. Each fragment is alone in its cell on a clean face, where a film that grows is crowded and rough. Energies are electronic, with no zero-point energy unless they say so. The slab is Al48Ni36, with its lowest 48 atoms held, in a cell of 1.00 nm² by 27.5 Å, with a dipole correction. Its k-mesh is 2×2 shifted for structures and 3×3 shifted for energies, which are extrapolated from a Gaussian smearing of 0.2 eV. Each energy had a search for lower electronic states. rev-vdW-DF2's also tested for a magnet, and the other methods have spin only where it found one. Wavenumbers are with the slab held still, so by the reduced mass the stretch of a bond to one of its atoms is too low, by up to about half where that atom is much the lighter. Reactants and products are each at their lowest found, and apart, from runs that aren't among those timed here. Atoms count as bonded within 1.22 times the sum of their covalent radii plus 0.1 Å, and hollows of different stacking aren't told apart.", "search": "The learned potential PET-MAD began 64 scans, and refined the lowest, which it also tried at 24 other places. Another learned potential climbed from 32 copies of the lowest tops. DFT tried 3 of the lowest paths, and a lower one may exist. Moves between sites and conformers are taken to be faster than the step. One calculator jumped between all these structures, which is the likely cause of any warning on its trajectory's energy.", "known_errors": ["Against 15 barriers of small molecules on Ru, Rh, Ir and NiAl, derived from measurements (three are those of functionals that match molecular beams, one of them RPBE), the mean absolute error was 0.41 eV (46% of the mean size) in rev-vdW-DF2, 0.50 (55%) in r²SCAN+rVV10, 0.35 (39%) in optB88-vdW and 0.16 (18%) in RPBE. On average rev-vdW-DF2 put the 7 from the gas 0.56 eV (77%) too low, the 5 splittings on the surface 0.29 eV (31%) too low and the 3 recombinations 0.28 eV (22%) too high. In rev-vdW-DF2, 29 differences between them of over 0.2 eV (0.87 on average) were 58% off, and 86% had the right sign. So rev-vdW-DF2 missed our pass mark (0.2 eV and 25%, with differences under 50% off and 85% right in sign). RPBE met it. Trends between faces are barely tested. No measured case had a halogen, a precursor or a large ligand, or was on Mo or a silicide.", "In all 26 whole reactions that were checked against tabulated enthalpies (of metal halides, carbonyls and RuO₄), all four methods put the way from the gaseous precursor to the film too far uphill, by a mean 1.6 to 1.9 eV a molecule (47% to 57% of the mean size). Their spread doesn't show this error, and how it's shared among the steps is unknown.", "A random 162 steps were searched again on PET-MAD alone, about three times as hard and from another seed. In rev-vdW-DF2 its top was over 0.1 eV lower (about 14% of a typical barrier) in 24, and that much higher in 11. Only 10 of the lower ones were converged saddles that lead to the products, and those were at most 0.5 eV lower.", "As a test of the program alone, VASP made r²SCAN+rVV10 single points on the same structures for 1099 steps of smaller fragments without spin. Its barriers differed from our DFT code's by a mean 0.004 eV (0.6% of their mean size), and by at most 0.03."], "outcome": "The top is a saddle that was converged on DFT's forces, with a negative curvature along its mode. DFT relaxations from its two sides gave the structures before and after it. Those could stop at 0.05 eV/Å, so either may be a shelf and no true minimum.", "reaction_energy_eV": {"rev-vdW-DF2": -0.09, "r²SCAN+rVV10": 0.02, "optB88-vdW": -0.13, "RPBE": -0.05, "range": "0.15 eV, of values near zero (0.15 eV without RPBE)", "signs": "too near zero to tell"}, "in_rev-vdW-DF2": {"apart": {"AlH(dmap)*": "Al to 4 Al and 1 Ni; O to 1 Al; H to 1 Al", "AlH*": "Al to 4 Al", "dmap*": "O to 2 Al; N to 1 Al"}, "along_the_path": {"before": {"eV_against_the_top_on_the_structures_mesh": -1.22, "parting_Al1–O8_Å": 1.9, "bonded": "Al to 4 Al and 1 Ni; O to 1 Al; H to 1 Al"}, "top": {"eV_against_the_top_on_the_structures_mesh": 0.0, "parting_Al1–O8_Å": 2.33, "bonded": "Al to 2 Al; O to 2 Al; H to 1 Al"}, "after": {"eV_against_the_top_on_the_structures_mesh": -1.04, "parting_Al1–O8_Å": 4.32, "bonded": "Al to 4 Al; O to 2 Al; N to 1 Al; H to 1 Al"}}, "at_the_top": {"bonds_to_the_slab_Å": {"Al1–Al(s)": [2.62, 2.82], "O8–Al(s)": [1.93, 2.23], "H21–Al(s)": [1.73]}, "own_bonds_Å": {"C2–C6": 1.52, "Al1–O8": 2.33, "C6–O8": 1.46, "C6–C9": 1.52, "C9–N12": 1.48, "N12–C13": 1.47, "N12–C17": 1.47, "Al1–H21": 1.76}, "bader_charge_e": -1.43, "bader_charges_e": {"Al1": 0.53, "C2": 0.01, "C6": 0.42, "O8": -1.43, "C9": 0.29, "N12": -1.01, "C13": 0.29, "C17": 0.29}, "work_function_eV": {"clean": 4.22, "with_it": 3.23}, "largest_move_of_a_slab_atom_Å": 0.27, "structure_Å": "Al1 0.00 0.00 2.24; C2 0.05 3.39 3.53; H3 -0.55 2.55 3.92; H4 0.38 4.01 4.38; H5 -0.59 4.01 2.88; C6 1.25 2.88 2.76; H7 1.83 3.74 2.35; O8 0.83 2.09 1.61; C9 2.14 1.98 3.59; H10 2.49 2.52 4.50; H11 1.53 1.12 3.93; N12 3.29 1.47 2.81; C13 4.43 2.37 3.00; H14 4.18 3.39 2.68; H15 5.28 2.02 2.39; H16 4.74 2.40 4.06; C17 3.66 0.12 3.28; H18 2.83 -0.58 3.11; H19 3.92 0.14 4.36; H20 4.54 -0.23 2.72; H21 -1.55 0.58 1.65; Al(s) 0.88 -1.12 0.04; Al(s) -1.54 0.47 -0.07; Al(s) 0.08 2.87 0.02; Al(s) 2.45 1.36 0.27"}}, "run_times": ["a search for a fragment's poses with the learned potential PET-MAD (105 atoms): 949 s on 16 vCPUs (Intel Xeon).", "a search for a step's saddles with the learned potential PET-MAD (105 atoms): 5,392 s on 16 vCPUs (Intel Xeon).", "rev-vdW-DF2 search for a saddle and its ends in our DFT code, with the learned potential PET-MAD choosing the steps, 2 runs (105 atoms): 980 to 6,397 s each on 16 vCPUs (Intel Xeon).", "rev-vdW-DF2 relaxation of a slab in our DFT code (84 atoms): 53 s on 16 vCPUs (Intel Xeon).", "rev-vdW-DF2 single point on a slab in our DFT code, with a search for lower electronic states, 3 runs (84 to 105 atoms): 37 to 544 s each on 16 vCPUs (AMD EPYC, Intel Xeon).", "r²SCAN+rVV10 single point on a slab in our DFT code, with a search for lower electronic states, 2 runs (84 to 105 atoms): 130 to 173 s each on 16 vCPUs (AMD EPYC).", "optB88-vdW single point on a slab in our DFT code, with a search for lower electronic states, 2 runs (84 to 105 atoms): 58 to 73 s each on 16 vCPUs (AMD EPYC, Intel Xeon).", "RPBE single point on a slab in our DFT code, with a search for lower electronic states, 2 runs (84 to 105 atoms): 44 to 49 s each on 16 vCPUs (Intel Xeon).", "searches for saddles and their ends with a learned potential, and not DFT (105 atoms): 19 s on one shared H100.", "rev-vdW-DF2 force constants of an adsorbate by finite differences in our DFT code, 4 runs (105 atoms): 725 to 966 s each on 16 vCPUs (Intel Xeon)."]}